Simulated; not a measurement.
{"property": "adsorption energy", "adsorbate": "H2O2", "adsorbate_name": "hydrogen peroxide", "adsorbate_formula": "H2O2", "surface": "Ir(111), with a quarter layer of O in fcc hollows (2×2)", "series": ["Adsorption of oxidants on Ir(111), with a quarter layer of O in fcc hollows (2×2), changing the oxidant", "Adsorption of H2O2 on metals with adsorbed O, changing the metal, with its usual cover of O"], "definition": "The energy of the slab with one adsorbate, less those of the relaxed clean slab and the free adsorbate, so that a negative one means binding. It has no zero-point, thermal or spin–orbit term.", "method": "Plane-wave PAW DFT, with a dipole correction and Gaussian smearing of 0.2 eV, extrapolated to none. r²SCAN+rVV10 relaxed the slabs at a cutoff of 570 eV with a shifted 2×2 mesh, and their energies are single points with a shifted 3×3 mesh. rev-vdW-DF2, vdW-DF2 and RPBE each relaxed the lowest structure and its references again, with no search of its own (so a looser form may be lower in it) and with the slab scaled to its own lattice, at 510 eV (570 for vdW-DF2). The free adsorbate is in a box, at Γ with 0.01 eV of smearing. The DFT code's cutoffs are the middle of a smooth edge, and its single points have its search for lower electronic states. The slab's runs have no spin.", "slab": "The slab was cut from the bulk crystal, with 4 atomic layers. The lowest 2 are held at the bulk's places. Its cell has 64 Ir and 4 O, and one adsorbate on one side, which is 0.98 per nm².", "search": "The learned potential PET-MAD with D3 and another learned potential proposed poses from 208 starts and 48 further moves. DFT took a few steps in 13 trials, and went on to relax 7. The search was for the whole molecule, and didn't look for its reactions, whose products may lie much lower. Starts were put in contact, so a barrier may lie between the gas and a structure here.", "known_errors": "This sort of face wasn't checked against measurements. On others r²SCAN+rVV10 mostly bound small adsorbates too strongly, with mean errors of 23% for atoms, radicals and CO on bare metals, 31% for other molecules there and 41% on bare conducting compounds. Against the RPA on its own structures, on Cu, Ru, Mo and TiN, r²SCAN+rVV10 bound molecules more strongly by 0.42 eV on average (44%, in 38 cases), and atoms and radicals by 0.45 eV (12%, in 17). rev-vdW-DF2 did so by 21% and 13%. In 70 random cases, two searches that were at least as thorough as this one differed by over 0.05 eV in five (by up to 1.2 eV, or about 50%), and in a sixth only one of them found a minimum with the molecule whole. So a lower structure is missed in a few per cent or more. In 25 cases, 1.3 to 2 times the area moved the energy by 0.02 eV on average (1%), and 0.19 at most. On ten metallic faces two more held layers moved CO's and O's energies by 0.06 eV on average (2%), and by 0.13 at most. ", "adsorption_energy_eV": {"r²SCAN+rVV10": -1.01, "rev-vdW-DF2": -0.81, "vdW-DF2": -0.59, "RPBE": -0.21}, "agreement": "The 4 functionals agree on the sign. They span 0.80 eV, or 79% of r²SCAN+rVV10's value.", "lower_product_from_another_start": {"about": "So in r²SCAN+rVV10 the whole adsorbate is at best metastable. The barrier to this wasn't calculated and may be high, and other products may lie lower.", "binding": "It is split into 2 × OH (bonded to the surface's Ir). Within the adsorbate 1 O–O bond opened.", "energy_from_the_same_zero_eV": {"r²SCAN+rVV10": -3.45, "rev-vdW-DF2": -3.1, "vdW-DF2": -2.8, "RPBE": -2.27}}, "in_r²SCAN+rVV10": {"geometry": {"about": "A bond here is a distance within 0.4 Å of the sum of two covalent radii, or 0.3 Å with H.", "binding": "1 of its O is bonded to 1 Ir of the surface. It donates 2 hydrogen bonds.", "bonds_to_the_surface": {"adsorbate O (which had bonds to 1 H and 1 O) to surface Ir": {"ang": [2.19], "bond_index_ICOBI": [0.25]}}, "hydrogen_bonds_ang": [{"adsorbate O–H···O": 1.86}, {"adsorbate O–H···O": 2.29}], "height_of_its_lowest_O_over_the_outermost_O_ang": 0.95, "its_most_changed_bonds_free_and_adsorbed_ang": {"O–H": [[0.966, 0.981], [0.965, 0.976]], "O–O": [[1.451, 1.461]]}, "angles_free_and_adsorbed_deg": {"at its bonded O": [[100.2], [102.0]]}, "largest_move_in_the_slab_but_for_H_ang": {"Ir": 0.05}, "shortest_distance_to_its_periodic_images_ang": 8.47}, "parts_of_the_energy_eV": {"straining_the_slab": 0.06, "straining_the_adsorbate": 0.02, "joining_the_two_in_those_shapes": -1.09}, "rVV10's_term_within_the_whole_eV": -0.24, "bader_charges_e": {"net_on_the_adsorbate's_atoms": 0.08, "at_its_closest_bonds_before_and_after": {"adsorbate O (which had bonds to 1 H and 1 O)": [-0.57, -0.61], "surface Ir": [-0.06, 0.11]}}, "dipole_of_the_free_adsorbate_debye": 1.75, "work_function_clean_and_covered_eV": [5.76, 5.64], "d_band_centre_of_the_clean_site_from_the_fermi_level_eV": {"Ir": -2.27}, "vibrations": {"about": "Harmonic and unscaled. The slab is fixed. Modes against the surface are rough, and those under 100 cm⁻¹ aren't listed.", "free_per_cm": [3758, 3757, 1439, 1333, 942, 377], "adsorbed_per_cm": [3597, 3476, 1440, 1311, 827, 655, 403, 337, 199, 137, 115], "change_of_zero_point_energy_on_adsorption_eV": 0.06}, "other_relaxed_structures": [{"binding": "Its O is near enough to the surface's Ir for a long or partial bond. It donates 1 hydrogen bond.", "closest_bonds": ["adsorbate O (which had bonds to 1 H and 1 O) to surface Ir (which had 1 O among its neighbours), 2.57 Å"], "energy_from_the_same_zero_eV": -0.45}], "structure": {"about": "In Å, from the slab's nearest atom, with z along the outward normal.", "cell_ang": [[10.844, 0.0, 0.0], [-5.422, 9.391, 0.0], [0.0, 0.0, 25.0]], "adsorbate": ["O -2.92 -1.57 0.94", "O -1.84 -1.15 1.83", "H -3.61 -0.92 1.14", "H -1.24 -0.67 1.22"], "nearest_atoms_of_the_slab": ["O 0.00 0.00 0.00", "Ir -2.69 -1.56 -1.24", "O -5.38 -0.01 0.00", "Ir -1.39 0.84 -1.24", "Ir 0.03 -1.63 -1.24", "Ir -4.00 0.84 -1.24", "Ir -5.42 -1.63 -1.24", "O -2.70 -4.69 -0.03", "Ir -4.12 -3.89 -1.23", "Ir -1.28 -3.89 -1.23"]}}, "as_the_other_functionals_relaxed_it": {"rev-vdW-DF2": {"lattice_longer_by_percent": 0.6, "bond_from_its_O_to_Ir_ang": 2.21}, "vdW-DF2": {"lattice_longer_by_percent": 4.0, "binding": "1 of its O is bonded to 1 Ir of the surface. It donates 1 hydrogen bond.", "bond_from_its_O_to_Ir_ang": 2.35}, "RPBE": {"lattice_longer_by_percent": 1.4, "binding": "1 of its O is bonded to 1 Ir of the surface. It donates 1 hydrogen bond.", "bond_from_its_O_to_Ir_ang": 2.35}}, "orbital_levels_from_the_vacuum_eV": {"about": "An empty level within 1.2 eV of the vacuum is left out.", "r²SCAN+rVV10": {"free_adsorbate": {"highest_filled": -6.84}}}, "runs_below": "They are those on the slab with its adsorbate, and any that ran out of memory. The references' had like inputs, and are left out with their warnings. The first steps were stopped after six on purpose, which the DFT code can call a failure.", "run_times": ["relaxations with a learned potential, and not DFT (72 atoms): 19 s on one shared H100.", "search for poses with the learned potential PET-MAD-S 1.6.0 and D3 (72 atoms): 1,302 s on 16 vCPUs (AMD EPYC).", "r²SCAN+rVV10 first steps from several poses in the DFT code, 4 runs (72 atoms): 291 to 1,331 s each on 8 vCPUs (AMD EPYC, Intel Xeon).", "r²SCAN+rVV10 relaxation, 4 runs (72 atoms): 75 to 321 s each on 8 vCPUs (AMD EPYC, Intel Xeon).", "r²SCAN+rVV10 forces at displaced structures, for vibrations, in the DFT code (72 atoms): 1,444 s on 8 vCPUs (AMD EPYC).", "r²SCAN+rVV10 single point, 3 runs (72 atoms): 367 to 721 s each on 8 vCPUs (AMD EPYC).", "rev-vdW-DF2 relaxation, 2 runs (72 atoms): 103 to 388 s each on 8 vCPUs (AMD EPYC, Intel Xeon).", "rev-vdW-DF2 single point, 2 runs (72 atoms): 86 to 100 s each on 8 vCPUs (AMD EPYC).", "vdW-DF2 relaxation, 2 runs (72 atoms): 217 to 338 s each on 8 vCPUs (AMD EPYC, Intel Xeon).", "vdW-DF2 single point, 2 runs (72 atoms): 94 to 114 s each on 8 vCPUs (AMD EPYC).", "RPBE relaxation, 2 runs (72 atoms): 104 to 167 s each on 8 vCPUs (AMD EPYC, Intel Xeon).", "RPBE single point, 2 runs (72 atoms): 82 to 116 s each on 8 vCPUs (AMD EPYC)."]}